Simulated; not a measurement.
{"formula": "AgAlSe2", "space_group": "I-42d", "property": "relaxed structure and ground state", "method": {"name": "LDA", "program": "dft", "in_general": "The crystal is relaxed with density functional theory in a plane-wave PAW code, using LDA, the local density approximation, with spin. DFT starts from a learned potential's guess (PET-MAD or PET-OMat) where that lies near the starting structure, and from the starting structure too where the guess goes far. A few collinear magnetic orders are tried wherever a moment survives, and the relaxation keeps the starting symmetry unless such an order lowers it. All this is at 0 K, for perfectly ordered crystals, without zero-point energy, spin–orbit coupling, a Hubbard U or long-range dispersion forces.", "caveats": ["Its PAW files were made for PBE, and in tests two programs' LDA formation energies typically differed by 0.01 eV per atom, and by 0.02 in oxides."]}, "structure": {"cell": {"a": 5.827, "c": 10.976}, "sites": [["Ag", "4a", 0, 0, 0], ["Al", "4b", 0, 0, 0.5], ["Se", "8d", 0.2777, 0.25, 0.125]], "relaxed_in": "LDA", "starting_structure": "a measured one from the Crystallography Open Database", "before_relaxation": {"space_group": "I-42d", "cell": {"a": 5.956, "c": 10.75}, "sites": [["Ag", "4a", 0, 0, 0], ["Al", "4b", 0, 0, 0.5], ["Se", "8d", 0.27, 0.25, 0.125]]}}, "values": {"volume_Å3_per_atom": 23.29, "density_g_per_cm3": 5.22, "formation_energy_eV_per_atom": -0.574, "band_gap_eV": 1.05, "least_direct_gap_eV": 1.05, "magnetic_order": "none"}, "measured": ["Measured at an unlisted temperature: a = 5.956 Å and c = 10.750 Å (Hahn et al., Zeitschrift für anorganische und allgemeine Chemie, 1953; COD 1509160). The relaxed volume is 2.3% smaller. In the measured cell, the relaxed fractional coordinates put every atom within 0.05 Å of its measured place."], "notes_on_the_results": {"notes": ["Relaxed AgAlSe₂: space group I-42d, 8 atoms in the primitive cell, 23.29 Å³ per atom, 5.22 g/cm³", "Neighbours: Ag has 4 Se at 2.57 Å [AgSe₄ tetrahedron, angles 107 to 116°]. Al has 4 Se at 2.38 Å [AlSe₄ tetrahedron]. Se has 2 Al at 2.38 Å and 2 Ag at 2.57 Å.", "Formation energy: −0.574 eV per atom, from fcc Ag (space group Fm-3m), fcc Al (space group Fm-3m) and trigonal Se (space group P3_121).", "Magnetism: no moments survive from a start with parallel spins.", "Band gap (LDA): 1.05 eV, direct, at Γ."]}, "run_times": {"this_calculation": ["LDA single point, 2 runs (8 atoms): 6 s (75 k-points, spin-polarised) and 7 s (200 k-points) on 4 vCPUs (AMD EPYC).", "LDA relaxation (8 atoms, 75 k-points, 5 steps): 8 s on 4 vCPUs (AMD EPYC).", "LDA single point with band energies, 2 runs (8 atoms, 75 k-points): 5 s (bands at 3 k-points) and 7 s (bands at 38 k-points) on 4 vCPUs (AMD EPYC).", "Together these used 2.2 vCPU-minutes."]}}